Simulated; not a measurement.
{"formula": "PbTe", "space_group": "I4/mmm", "property": "orbital make-up of the electronic states", "method": {"name": "r²SCAN+rVV10, with Löwdin's projections of the states", "program": "our DFT code", "known_error": "In our tests on 61 crystals, our DFT code and VASP agreed within 0.05 eV on a centre and 1 point on a share nine times in ten, but another choice of orbitals often changes a share by 10 to 60% of itself, and typically moves a centre by 0.1 eV, or by 0.3 for an early metal's d and 0.7 for a metal's p."}, "notes": ["Our DFT code projects the states on free atoms' orbitals, made orthogonal by Löwdin's method, and our own script averages over energy, so counts and shares are approximate.", "A shell's centre is the mean energy of the middle 80% of its filled states, over all its element's atoms, and its marks are the means around their 10% and 90% points. Its count includes its share of the bonds, so a formally empty shell has one too.", "Energies are from the valence-band top, and states are counted down to −17 eV. A shell may have gaps between its marks, so its centre is a mean and needn't be a level. Weight in a distant band can pull a mark far out, and the centre too.", "The shares of the highest filled and the lowest empty state are means over any states that are degenerate with them. Those within 0.3 eV can differ, since a flatter band nearby can outweigh that state.", "The rest of the states lies in shells that aren't named, such as most elements' outer s, or in no orbital, as between the atoms.", "These states are calculated without spin–orbit coupling, which would split Pb 6p and Te 5p, and could mix or swap the make-up of the band edges.", "The remaining notes are on the crystal's structure and ground state.", "Without spin–orbit coupling, the gap in r²SCAN+rVV10 of a compound of Pb, Bi or Po can be far wider than the real one, as it is in PbTe and Bi₂Te₃.", "With spin–orbit coupling a gap in r²SCAN+rVV10 is usually too narrow, so it needn't be nearer the real one than the gap without."], "values": {"filled_shells": {"Pb 6s": {"electrons_per_atom": 1.9, "centre_eV": -8.09, "lower_mark_eV": -10.6, "upper_mark_eV": -3.2}, "Pb 6p": {"electrons_per_atom": 1.8, "centre_eV": null, "lower_mark_eV": null, "upper_mark_eV": -1.4}, "Te 5s": {"electrons_per_atom": 1.8, "centre_eV": -10.97, "lower_mark_eV": -12.1, "upper_mark_eV": -7.4}, "Te 5p": {"electrons_per_atom": 4.4, "centre_eV": -2.36, "lower_mark_eV": -5.3, "upper_mark_eV": -1.0}}, "shares_within_0.3_eV_of_the_valence_band_top_percent": {"Te 5p": 81, "Pb 6p": 10, "Pb 6s": 6, "Te 5s": 2, "the rest": 1}, "shares_within_0.3_eV_of_the_conduction_band_bottom_percent": {"Pb 6p": 81, "Te 5p": 6, "Te 5s": 6, "Pb 6s": 4, "the rest": 3}, "shares_of_the_highest_filled_state_percent": {"Te 5p": 86, "Pb 6p": 7, "Pb 6s": 6, "Te 5s": 1, "the rest": 1}, "shares_of_the_lowest_empty_state_percent": {"Pb 6p": 87, "Te 5s": 6, "Pb 6s": 4, "Te 5p": 1, "the rest": 3}}, "structure": {"cell": {"a": 4.616, "c": 13.652}, "sites": [["Pb", "4e", 0, 0, 0.1415], ["Te", "4e", 0, 0, 0.3598]], "relaxed_in": "r²SCAN+rVV10", "starting_structure": "a calculated one from the Alexandria database"}, "ground_state": {"method": "r²SCAN+rVV10", "program": "our DFT code", "energy_above_hull_meV_per_atom": 105, "magnetic_order": "none"}, "notes_on_the_results": {"notes": ["Part of Pb 6p lies far down, among the s bands, which pull its lower mark down to −10.2 eV, and can pull its centre too, which comes out at −3.44 eV, so neither is given as a value.", "The remaining notes are on the crystal's structure and ground state.", "The crystal lies 105 meV per atom above another structure of this formula, a measured one (COD 9011358) in space group Fm-3m.", "Spin–orbit coupling takes the ground state's density of states at the Fermi level from 0.00 to 0.05 per eV per atom."]}, "run_times": {"this_property": ["Our DFT code, r²SCAN+rVV10 single point with density of states (4 atoms, 7×7×7 k-mesh, 13×13×13 k-mesh for the density of states): 8 s on 16 vCPUs (AMD EPYC)."]}}